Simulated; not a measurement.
{"formula": "TiZn3", "space_group": "Pmmn", "property": "Bader charges", "method": {"name": "r²SCAN, with Bader's analysis of the density", "program": "our DFT code", "known_error": "In our tests on over 100 crystals, our DFT code's and VASP's mean charges of an element differed by 0.01 e in the median, and by about 0.3 e at most, in perchlorates, where our DFT code's match a calculation with all the electrons."}, "notes": ["Sites are numbered by element in the order of the structure's list, and are given only where an element's atoms differ by 0.05 e or more.", "A Bader charge is not an oxidation state: in a salt it's usually smaller, and in an alloy it also counts how the atoms share the space.", "Our own script averages the atoms' charges, and gives any maximum of the density on a bond between two like atoms of a non-metal or metalloid to those atoms.", "Electrons between the atoms, as in an electride, count as an atom's unless the density has a maximum there."], "caution": "The crystal's structure or ground state is in some doubt; see the notes after the results.", "structure": {"origin_choice": 2, "cell": {"a": 4.065, "b": 5.345, "c": 5.435}, "sites": [["Ti", "2a", 0.25, 0.25, 0.1019], ["Zn", "2b", 0.25, 0.75, 0.2249], ["Zn", "4e", 0.25, 0.5056, 0.6485]], "relaxed_in": "r²SCAN", "starting_structure": "a calculated one from the Open Quantum Materials Database"}, "values": {"mean_charges_e": {"Ti": 1.3, "Zn": -0.43}, "charges_of_unlike_sites_e": {"Zn1": -0.59, "Zn2": -0.36}, "mean_basin_volumes_Å3": {"Ti": 11.7, "Zn": 15.8}}, "ground_state": {"method": "r²SCAN", "program": "our DFT code", "energy_above_hull_meV_per_atom": 62, "magnetic_order": "antiferromagnetic"}, "notes_on_the_results": {"notes": ["The remaining notes are on the crystal's structure and ground state.", "Another structure of this formula, a measured one (COD 1527931) in space group Pm-3m, lies 61 meV per atom below the crystal.", "DFT often gives a metal weak moments that the real one lacks, so this one's may not be real."]}, "run_times": {"this_property": ["Our DFT code, r²SCAN single point with Bader charges (16 atoms, 392 k-points, spin-polarised): 61 s on 16 vCPUs (Intel Xeon)."]}}